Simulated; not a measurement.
{"property": "adsorption energy", "adsorbate": "AlMe2(OiPr)", "adsorbate_name": "isopropoxodimethylaluminium", "adsorbate_formula": "C5H13AlO", "surface": "bare β-Ga₂O₃(010)", "series": ["Adsorption of compounds of Al on bare β-Ga₂O₃(010), changing the ligands", "Adsorption of AlMe2(OiPr) on bare oxides, changing the oxide", "Adsorption of AlMe2(OiPr) on β-Ga₂O₃(010), changing how the surface is ended"], "definition": "The energy of the slab with one adsorbate, less those of the relaxed clean slab and the free adsorbate, so that a negative one means binding. It has no zero-point, thermal or spin–orbit term.", "method": "Plane-wave PAW DFT, with a dipole correction and Gaussian smearing of 0.01 eV, extrapolated to none. r²SCAN+rVV10 relaxed the slabs at a cutoff of 570 eV with the Γ point. rev-vdW-DF2, RPBE-D3, HSE06-D3 and ωB97M-V are self-consistent single points on those structures, at 510 eV (570 for ωB97M-V). D3 is the dftd3 library's, with zero damping for RPBE and Becke–Johnson damping for HSE06. The free adsorbate is in a box, at Γ, relaxed from a conformer that the learned potential OrbMol chose. The DFT code's cutoffs are the middle of a smooth edge, and its single points have its search for lower electronic states. The slab's runs have no spin, and that with the adsorbate was tested for a magnetic state.", "slab": "The slab was cut from the bulk crystal, with 6 planes, of which the lowest 2 are held. Its back is bare and relaxed. Its cell has 48 Ga and 72 O, and one adsorbate on one side, which is 0.73 per nm².", "search": "The learned potential PET-MAD with D3 and another learned potential proposed poses from 240 starts and 48 further moves. DFT took a few steps in 12 trials, and went on to relax 7. The search was for the whole molecule, and didn't look for its reactions, whose products may lie much lower. Starts were put in contact, so a barrier may lie between the gas and a structure here.", "known_errors": "Against 25 measured energies of small molecules on bare MgO, TiO₂ and ZnO, r²SCAN+rVV10 passed our check. It missed them by 0.12 eV on average (20% of their mean), always binding too strongly, and changes between like cases by 0.08 eV (23%). The other methods' errors in the energies were 9% in rev-vdW-DF2, 17% in RPBE-D3, 24% in HSE06-D3 and 19% in ωB97M-V. None of those adsorbates had Al, so this case counts as unchecked. In 76 adsorptions of molecules on silicon and, less often, its oxide and nitride, mostly weak ones, the mean differences from our values corrected to CCSD(T) were 8% (0.05 eV) for r²SCAN+rVV10, 10% for rev-vdW-DF2, 12% for ωB97M-V, 15% for RPBE-D3 and 17% for HSE06-D3. In 70 random cases, two searches that were at least as thorough as this one differed by over 0.05 eV in five (by up to 1.2 eV, or about 50%), and in a sixth only one of them found a minimum with the molecule whole. So a lower structure is missed in a few per cent or more. In 25 cases, 1.3 to 2 times the area moved the energy by 0.02 eV on average (1%), and 0.19 at most. In 27 cases on nine crystalline faces, a slab half as thick again moved it by 0.01 eV on average (1%) and 0.08 at most, but on rutile TiO₂(110) the thickness moved it by up to 0.3 eV (12%).", "notes": ["The energies count from a single molecule, but its vapour can be largely dimers or larger clusters, from which it would bind less strongly.", "The energies here count from a higher, metastable form."], "adsorption_energy_eV": {"r²SCAN+rVV10": -4.34, "rev-vdW-DF2": -3.79, "RPBE-D3": -3.52, "HSE06-D3": -4.34, "ωB97M-V": -4.36}, "agreement": "The 5 functionals agree on the sign. They span 0.84 eV, or 19% of r²SCAN+rVV10's value.", "lower_product_from_another_start": {"about": "So in r²SCAN+rVV10 the whole adsorbate is at best metastable. The barrier to this wasn't calculated and may be high, and other products may lie lower.", "binding": "It is split into C4H10AlO (bonded to the surface's Ga and O) and CH3 (bonded to the surface's Ga). Within the adsorbate 1 Al–C bond opened. Within the slab 1 Ga–O bond opened and 1 Ga–O bond formed.", "energy_from_the_same_zero_eV": {"r²SCAN+rVV10": -6.47, "rev-vdW-DF2": -5.85, "RPBE-D3": -5.5, "HSE06-D3": -6.56, "ωB97M-V": -6.54}}, "log10_of_the_desorption_rate_per_s": {"about": "Only an estimate, which takes the binding energy for the barrier. Its prefactor of 1e16 per second is assumed, and could be off by two or three powers of ten. Each 0.1 eV of error in the energy is about another, and r²SCAN+rVV10 mostly binds too strongly, so the true rate is probably higher, and may lie outside the range. A reaction may come first.", "150 °C": {"r²SCAN+rVV10": -36, "range_over_the_functionals": [-36, -26]}, "300 °C": {"r²SCAN+rVV10": -22, "range_over_the_functionals": [-22, -15]}}, "in_r²SCAN+rVV10": {"geometry": {"about": "A bond here is a distance within 0.4 Å of the sum of two covalent radii, or 0.3 Å with H.", "binding": "Its Al is bonded to 2 O of the surface; its O is bonded to 1 Ga of the surface; 1 of its C is bonded to 1 Ga of the surface.", "bonds_to_the_surface": {"adsorbate Al (which had bonds to 2 C and 1 O) to surface O (which had bonds to 2 Ga)": {"ang": [1.78], "bond_index_ICOBI": [0.55]}, "adsorbate O (which had bonds to 1 C and 1 Al) to surface Ga (which had bonds to 3 O)": {"ang": [1.89], "bond_index_ICOBI": [0.59]}, "adsorbate C (which had bonds to 1 Al and 3 H) to surface Ga (which had bonds to 3 O)": {"ang": [2.07], "bond_index_ICOBI": [0.59]}, "adsorbate Al (which had bonds to 2 C and 1 O) to surface O (which had bonds to 3 Ga)": {"ang": [2.03], "bond_index_ICOBI": [0.37]}}, "height_of_its_lowest_Al_over_the_outermost_O_ang": 1.3, "its_most_changed_bonds_free_and_adsorbed_ang": {"Al–C": [[1.94, 2.262], [1.949, 1.95]], "Al–O": [[1.698, 1.99]], "C–O": [[1.416, 1.446]]}, "largest_move_in_the_slab_but_for_H_ang": {"Ga": 0.58}, "shortest_distance_to_its_periodic_images_ang": 5.05}, "parts_of_the_energy_eV": {"straining_the_slab": 1.88, "straining_the_adsorbate": 3.52, "between_its_periodic_images_without_the_slab": -0.01, "joining_the_two_in_those_shapes": -9.73}, "rVV10's_term_within_the_whole_eV": -0.58, "bader_charges_e": {"net_on_the_adsorbate's_atoms": 0.45, "at_its_closest_bonds_before_and_after": {"surface O (which had bonds to 2 Ga)": [-1.24, -1.46], "adsorbate O (which had bonds to 1 C and 1 Al)": [-1.43, -1.31], "adsorbate C (which had bonds to 1 Al and 3 H)": [-0.76, -0.64], "surface Ga (which had bonds to 3 O)": [1.85, 1.95]}}, "dipole_of_the_free_adsorbate_debye": 0.88, "shift_of_the_vacuum_level_on_adsorption_eV": -0.71, "structure": {"about": "In Å, from the slab's nearest atom, with z along the outward normal.", "cell_ang": [[11.595, 0.0, 0.0], [-2.913, 11.854, 0.0], [0.0, 0.0, 32.0]], "adsorbate": ["Al -0.87 0.32 1.52", "C -2.06 2.21 1.89", "H -1.96 1.46 2.70", "H -1.84 3.12 2.45", "H -3.13 2.23 1.67", "C -0.97 -0.96 2.99", "H -0.68 -1.96 2.63", "H -1.98 -1.07 3.40", "H -0.30 -0.73 3.82", "C 0.75 2.63 3.83", "C 1.56 1.61 3.06", "C 2.93 2.14 2.69", "O 0.85 1.24 1.86", "H 1.29 2.93 4.73", "H -0.21 2.22 4.14", "H 0.59 3.51 3.21", "H 1.67 0.69 3.66", "H 3.51 1.39 2.14", "H 2.81 3.04 2.09", "H 3.50 2.40 3.58"], "nearest_atoms_of_the_slab": ["O 0.00 0.00 0.00", "Ga 1.64 0.87 0.18", "O -2.55 -0.33 0.56", "Ga -1.26 3.11 0.20", "O 3.05 4.42 0.22", "O 3.14 -0.17 0.17", "O -2.68 4.32 0.06", "Ga -4.10 0.39 -0.18", "Ga 4.60 3.59 -0.17", "O 0.27 4.01 0.26", "O -3.91 1.89 -1.26", "Ga -0.98 0.18 -1.56", "O -5.37 4.02 0.23", "O 5.83 0.12 0.24", "O 0.24 -3.97 0.18", "O 1.75 2.04 -1.25", "Ga -2.58 -2.11 -0.11", "O -1.24 2.07 -1.38", "Ga -4.16 3.90 -1.19", "O -2.61 -3.83 0.23", "Ga 1.42 3.99 -1.14", "O -1.27 -1.80 -1.48", "O 4.46 2.19 -1.35", "Ga 4.70 0.25 -1.23"]}}, "orbital_levels_from_the_vacuum_eV": {"about": "A thin slab's edges differ from a thick crystal's, and may be those of either face. An empty level within 1.2 eV of the vacuum is left out.", "r²SCAN+rVV10": {"clean_slab_over_the_whole_zone": {"highest_filled": -6.41, "lowest_empty": -4.49}, "free_adsorbate": {"highest_filled": -6.43}, "with_the_adsorbate_on_the_mesh": {"highest_filled": -5.71, "lowest_empty": -3.7, "shares_of_those_on_the_adsorbate": [0.0, 0.02]}}, "HSE06": {"clean_slab_over_the_whole_zone": {"highest_filled": -7.19, "lowest_empty": -4.08}, "free_adsorbate": {"highest_filled": -7.13}, "with_the_adsorbate_on_the_mesh": {"highest_filled": -6.52, "lowest_empty": -3.33, "shares_of_those_on_the_adsorbate": [0.0, 0.02]}}}, "runs_below": "They are those on the slab with its adsorbate, and any that ran out of memory. The references' had like inputs, and are left out with their warnings. The first steps were stopped after six on purpose, which the DFT code can call a failure.", "run_times": ["run in the DFT code that needed more memory, 6 runs: 39 to 920 s each on 8 vCPUs (AMD EPYC, Intel Xeon).", "relaxations with a learned potential, and not DFT (140 atoms): 69 s on one shared H100.", "search for poses with the learned potential PET-MAD-S 1.6.0 and D3 (140 atoms): 2,045 s on 16 vCPUs (AMD EPYC).", "r²SCAN+rVV10 first steps from several poses in the DFT code, 4 runs (140 atoms): 217 to 548 s each on 8 vCPUs (AMD EPYC, Intel Xeon).", "r²SCAN+rVV10 relaxation, 7 runs (140 atoms): 124 to 675 s each on 8 vCPUs (AMD EPYC, Intel Xeon).", "r²SCAN+rVV10 single point, 3 runs (140 atoms): 80 to 703 s each on 16 vCPUs (AMD EPYC, Intel Xeon).", "rev-vdW-DF2 and RPBE single points, 2 runs (140 atoms): 57 to 172 s each on 8 vCPUs (AMD EPYC, Intel Xeon).", "HSE06 single point, 2 runs (140 atoms): 648 to 707 s each on 8 vCPUs (AMD EPYC, Intel Xeon).", "ωB97M-V single point, 2 runs (140 atoms): 817 to 1,606 s each on 16 vCPUs (AMD EPYC, Intel Xeon)."]}